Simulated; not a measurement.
{"formula": "Cr2SeS2", "space_group": "Immm", "property": "altermagnetism and spin splitting", "method": {"name": "r²SCAN", "program": "dft", "known_error": "Its classing of a given order agreed with a second analysis for all 137 antiferromagnets in our tests, so it is as sure as the calculated order and structure."}, "notes": ["The remaining notes are on the crystal's structure and ground state.", "r²SCAN can choose the wrong magnetic order, or give one to a crystal that really has none."], "caution": "The crystal's structure or ground state is in some doubt; see the notes after the results.", "values": {"is_altermagnet": false, "largest_spin_moment_within_a_sphere_μB": 2.75}, "structure": {"cell": {"a": 3.529, "b": 4.752, "c": 11.324}, "sites": [["Cr", "4i", 0, 0, 0.1602], ["Se", "2b", 0, 0.5, 0.5], ["S", "4j", 0.5, 0, 0.3021]], "relaxed_in": "r²SCAN", "starting_structure": "a calculated one from the Alexandria database"}, "ground_state": {"method": "r²SCAN", "program": "dft", "energy_above_hull_meV_per_atom": 91, "magnetic_order": "antiferromagnetic"}, "notes_on_the_results": {"notes": ["In the calculated order, spins are parallel out to 3.59 Å, and opposed in all of the Cr–Cr pairs at 3.63 Å and in none at 4.75 Å. The real crystal's pattern can be another.", "It isn't an altermagnet, since a translation takes one spin's atoms to the other's, which makes the two spins' bands the same at every k-point. None of the orders that were searched is one.", "The remaining notes are on the crystal's structure and ground state.", "Without a U, the gap in r²SCAN of a compound with moments on an open d shell can be several times too narrow."]}}